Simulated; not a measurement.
{"fragment": "NO", "formula": "NO", "covered_by": "(Cp)*, 3 in the cell, or 1.9 a nm²", "abbreviations": {"Cp": "cyclopentadienyl, C5H5"}, "face": "Ir(111)", "about": "Part of a network of reactions for the thermal atomic layer deposition of Ir on itself. The slab was cut from the crystal at rev-vdW-DF2's lattice (a = 3.859 Å), and is 11.1 Å thick, with its lowest 67% of atoms held. In rev-vdW-DF2's tests of this slab with Cl, CO and an adatom, a finer k-mesh than the energies' moved an energy of adsorption by up to 0.02 eV (1.0%), a wider cell (where the site was the same) by 0.05 eV (2.3%), and more held layers by 0.06 eV (2.9%), where the percentages are of those energies' mean size.", "method": "Plane-wave PAW DFT in our DFT code. rev-vdW-DF2 made the structures and vibrations, from starts that learned potentials proposed, and r²SCAN+rVV10, optB88-vdW and RPBE are single points on those structures. optB88-vdW is close kin to rev-vdW-DF2, so their agreement shows little. RPBE has no dispersion, so it binds large fragments too weakly, to the slab and to each other. A star marks what is adsorbed. Energies are electronic, with no zero-point energy unless they say so. PET-MAD ran with D3 dispersion. The slab is Ir150, with its lowest 100 atoms held, in a cell of 1.61 nm² by 27.5 Å, with a dipole correction. Its k-mesh is 2×2 shifted for structures and 3×3 shifted for energies, which are extrapolated from a Gaussian smearing of 0.2 eV. Each energy had a search for lower electronic states. rev-vdW-DF2's also tested for a magnet, and the other methods have spin only where it found one. In a bond or a structure the slab's atoms are marked (s) and the layer's (l), and z is from the slab's highest atom under the layer alone. Atoms count as bonded within 1.22 times the sum of their covalent radii plus 0.1 Å, and hollows of different stacking aren't told apart. Wavenumbers are with the slab held still, so by the reduced mass the stretch of a bond to one of its atoms is too low, by up to about half where that atom is much the lighter. The layer is held still too, so the stretch of a heavy atom's bond to one of its light atoms can be several times too low. The layer's copies are spectators, and whatever the equation names is added to them. Every structure has that same count, which stay whole on the slab but are arranged anew, and its energy is taken against the layer alone, as its own search arranged it, which needn't be the lowest way. What is added can squeeze the spectators into the rest of a small cell, which can cost more than on a wide face at this coverage. Only a metal atom that is added, bare or in a complex, may bond to spectators, and not if one of its ligands is their like. Any other bond to one counts as another species, and so as another step. Whether such a layer would form, or last at a process's temperature, isn't tested here.", "the_layer_alone_in_rev-vdW-DF2": {"copies_by_their_bonds": {"C to 1 Ir (×5)": 3}}, "known_errors": ["Against 9 binding energies of H, O and small molecules on Ru, Rh and Ir, derived from measurements, the mean absolute error was 0.33 eV (29% of the mean size) in rev-vdW-DF2, 0.49 (43%) in r²SCAN+rVV10, 0.33 (29%) in optB88-vdW and 0.29 (25%) in RPBE. In rev-vdW-DF2, all of them were too strong. RPBE's error is mostly that of NH₃ and two alkanes, which it binds too weakly or not at all. In rev-vdW-DF2, 7 differences between them of over 0.2 eV (0.61 on average) were 25% off, and 100% had the right sign. So rev-vdW-DF2 missed our pass mark (0.2 eV and 25%, with differences under 50% off and 85% right in sign). Trends between faces are barely tested. No measured case had a halogen, a precursor or a large ligand, or was on Mo or a compound.", "That check is of clean faces. Among spectators only two values were checked, water's binding among O on Ru and CO's barrier to burning among O on Rh (with 0.44 of a layer, against the measured 0.5), and the mean absolute error was 0.18 eV (20% of the mean size) in rev-vdW-DF2, 0.33 (37%) in r²SCAN+rVV10, 0.18 (21%) in optB88-vdW and 0.27 (30%) in RPBE. These are too few for a pass.", "A lower arrangement may exist. A fragment that is no step's reactant has seldom had such a start.", "Of 161 random states and tops on covered faces, a search twice as long from another seed found one lower by over 0.1 eV for 29 (18%), by 1.12 eV at most, and only a higher one for 25. It found one for 1 of the 2 that had none.", "In 14 random cases with no spin in the narrower cells, VASP's r²SCAN+rVV10 gave the saddles' heights over their two ends within 0.008 eV of this program's on average (1.0% of their mean size), and 0.04 eV at worst."], "search": "The learned potential PET-MAD relaxed 73 starts, and then 32 changes to the lowest. Another learned potential relaxed the lowest again. DFT relaxed 4 of the proposed structures.", "reaction": "NO(g) → NO*", "its_energy_eV": {"covered": {"rev-vdW-DF2": -2.3, "r²SCAN+rVV10": -2.32, "optB88-vdW": -2.22, "RPBE": -1.51, "range": "0.81 eV, 39% of their mean size (0.10 eV without RPBE)", "signs": "agree"}, "clean": {"rev-vdW-DF2": -2.24, "r²SCAN+rVV10": -2.26, "optB88-vdW": -2.15, "RPBE": -1.55}}, "rise_from_the_clean_face_eV": {"rev-vdW-DF2": -0.06, "r²SCAN+rVV10": -0.06, "optB88-vdW": -0.07, "RPBE": 0.04, "range": "0.11 eV, of values near zero (0.01 eV without RPBE)", "signs": "differ, but only by RPBE's"}, "in_rev-vdW-DF2": {"bonded": "N to 3 Ir", "bonded_on_the_clean_face": "N to 3 Ir", "bonds_to_the_slab_Å": {"N1–Ir(s)": [2.06, 2.08, 2.08]}, "own_bonds_Å": {"N1–O2": 1.23}, "bader_charge_e": -0.65, "bader_charges_e": {"N1": -0.19, "O2": -0.47}, "work_function_eV": {"the_layer_alone": 4.04, "with_it": 4.21}, "wavenumbers_cm-1": "159 162 342 415 426 1364", "to_the_nearest_spectators_Å": ["O2–H(l) 2.74", "O2–H(l) 2.93", "O2–H(l) 3.30"], "structure_Å": "N1 0.00 0.00 1.18; O2 0.03 0.02 2.41; Ir(s) -1.42 -0.77 -0.12; Ir(s) 1.37 -0.78 -0.15; Ir(s) -0.01 1.57 -0.18; H(l) 1.08 -2.52 2.47; H(l) 1.30 2.66 2.48; H(l) 3.30 0.44 2.40"}, "notes": ["Some of the clean face's values are from a cell of another width."], "run_times": ["a search for a fragment's layers with the learned potential PET-MAD (230 atoms): 4,885 s on 16 vCPUs (AMD EPYC).", "anneals by molecular dynamics, and relaxations with a learned potential, and not DFT (180 atoms): 146 s on one shared H100.", "relaxations with a learned potential, and not DFT, 2 runs (180 to 182 atoms): 1 to 2 s each on one shared H100.", "rev-vdW-DF2 relaxation of a slab in our DFT code, 9 runs (180 to 182 atoms): 167 to 403 s each on 16 vCPUs (AMD EPYC, Intel Xeon).", "a run of our DFT code that needed more memory, 3 runs (180 to 182 atoms): 310 to 474 s each on 16 vCPUs (AMD EPYC, Intel Xeon).", "rev-vdW-DF2 single point on a slab in our DFT code, with a search for lower electronic states, 3 runs (180 to 182 atoms): 884 to 2,598 s each on 32 vCPUs (AMD EPYC, Intel Xeon).", "a search for a fragment's poses with the learned potential PET-MAD (152 atoms): 280 s on 16 vCPUs (AMD EPYC).", "a search for a fragment's poses among spectators with the learned potential PET-MAD (182 atoms): 506 s on 16 vCPUs (AMD EPYC).", "r²SCAN+rVV10 single point on a slab in our DFT code, with a search for lower electronic states, 2 runs (180 to 182 atoms): 1,218 to 2,231 s each on 16 vCPUs (Intel Xeon).", "optB88-vdW single point on a slab in our DFT code, with a search for lower electronic states, 2 runs (180 to 182 atoms): 410 to 444 s each on 16 vCPUs (Intel Xeon).", "RPBE single point on a slab in our DFT code, with a search for lower electronic states, 2 runs (180 to 182 atoms): 260 to 559 s each on 16 vCPUs (Intel Xeon).", "rev-vdW-DF2 single point on a slab in our DFT code, with a search for lower electronic states (180 atoms): 213 s on 16 vCPUs (Intel Xeon).", "rev-vdW-DF2 force constants of an adsorbate by finite differences in our DFT code (182 atoms): 982 s on 16 vCPUs (Intel Xeon)."]}